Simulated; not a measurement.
{"film": "amorphous In–Ga–Zn oxide (In:Ga:Zn = 1:4:1)", "defect": "one added O", "series": "Added O atoms in amorphous In–Ga–Zn oxide (In:Ga:Zn = 1:4:1), from site to site", "method": "Plane-wave PAW DFT in our DFT code, at the one k-point (¼, ¼, ¼) and at the film's own fixed lattice. r²SCAN found the structures, with the middle of a smooth cutoff at 330 eV in the searches and then at 540 eV. HSE06, DD-PBE0 and HISS are single points at those structures, at 510 eV. DD-PBE0 has 1/ε∞ = 0.294 of exact exchange, by the film's calculated ε∞, and HISS is a double range-separated hybrid. An even number of electrons was relaxed without spin, and then tested for a lower magnetic state in r²SCAN, but in the hybrids only at a peroxide's saddles with a narrow gap. \"HSE06, relaxed\" is no single point, but has each structure converged again in HSE06. At each charge DFT relaxed starting structures about the site. Where a first round of those gave a form of the wanted sort, with an even number of electrons, a learned potential proposed more. The lowest form of that sort was taken, which needn't be the lowest in the cell. Where hops were searched, it then settled, step by step, into any lower minimum that it reaches with its charge kept, either over less than 0.2 eV or, if that minimum is no hop away, by a way no higher than its lowest hop. The film wasn't annealed about it. At −2 the added O is an oxide ion like the rest, and is taken to be the one that is left over when all O are matched to the perfect film's sites by the least movement. At 0 two O are bonded, as a peroxide. The first starts lay within about 3.5 Å of the chosen O, and were followed wherever they relaxed to. The charge −1, which has one hole within 4.2 Å of the added O, was searched from their forms. A single hole counts as trapped if two atoms have at least 0.45 of its spin in r²SCAN, by Hirshfeld's moments. r²SCAN tends to spread a hole, and to distort the film too little about it. It may find none where a hybrid would, and the hybrids' single points may bind one too weakly. That, or a missed form, would make the correlation energy U too low. So a hole was also relaxed in HSE06 directly, with the metals pushed back from one O near the defect, and the spin set there. It began from r²SCAN's lowest minimum, or from the form with no hole, and r²SCAN's starts may include its result. In \"HSE06, relaxed\", levels and comparisons between sites take the lower of the two forms, unless that hole went over 4.2 Å away. Where it's over 0.1 eV the lower, those comparisons leave out the other methods' values that involve this charge, as a film's means always do. They leave out those values in every method where HSE06's hole didn't stay at the defect, and r²SCAN's lies over 0.2 eV above one that spread or went elsewhere. A formation energy has the Fermi level at the same method's conduction edge, counts O from ½O₂ at rest, and has Kumagai and Oba's correction for a charge's images. A level (q/q′) is the Fermi level at which those charges' lowest forms tie. Unless they say otherwise, levels are counted from the same method's conduction edge in the perfect cell, with its atoms at rest, so a positive one is in the band. The valence edge is that cell's highest filled level, and a level under it means that the holes would rather be in the band. Two charges' forms may lie at different places, and what is calculated from both then includes the energy of that move. The edges are from a 2×2×2 mesh through Γ. Electrons that spread over more than a quarter of the atoms are the band's, and give no value. Atoms' charges and spins, lengths and harmonic wavenumbers are r²SCAN's, the last with all but the defect's own atoms held. A free energy adds the ideal gases, those atoms' modes and an O₂'s spin states, less the chosen O's three modes for each O of the film that those atoms include or replace, and no other change in the film's vibrations or edges. To see whether the glass itself had relaxed, each of r²SCAN's forms was undone and relaxed, which can miss a gain. A form one hop away wasn't, and may include one. It's the end of a hop that was recorded, and others may end lower. In, Ga and Zn count as bonded to O, F or N within 2.65, 2.35 and 2.5 Å, and to Cl within 0.35 more. Two anions are bonded within 2.1 Å, or 2.3 with Cl. A metal's count of O leaves out an added O₂. Its bond to O is broken or made if it passes that length by 0.15 Å on both sides. Coordinates are in Å from the middle of the defect's anions, or from the O that has most of a lone hole, as are a form's distances to the chosen site and to other forms. The film's change leaves out any atom that is added or taken out, with its bonds.", "film's_making": "The film is modelled by 8 cubic, periodic and stoichiometric cells of 174 atoms, with no surface and no hydrogen of their own. A learned potential cooled each from a melt, at 10 K/ps from 1,900 to 700 K, at no pressure. r²SCAN relaxed the cells to zero pressure, though a cube keeps a shear stress of about 1 GPa, and aged them: it put a vacancy (neutral, and +2) or a proton at each O, or a hydride beside each metal atom, relaxed, undid that and relaxed again, and kept any form that was over 0.04 eV lower with no O–O or metal–metal bond. A wider search can still find lower ones. A sputtered or ALD film isn't made so, and its structure may differ.", "known_errors": "At 30 sites of ten such defects in three compositions, r²SCAN's search was repeated with up to twice the starts and other random shakes. Of their 55 forms, 51 kept their energy within 0.05 eV. The other four differed by 0.3 to 0.5 eV (20 to 35% of r²SCAN's mean gap), two each way, so a search can miss a lower form. In cells four times as large, relaxed again in r²SCAN at the lower cutoff and with no new search, 55 formation energies moved by 0.13 eV, and 39 levels by 0.12 (root mean squares; both about 9% of that gap). Those of charged added O, of two holes and of two trapped electrons moved by up to 0.5. At the same structures, 16 r²SCAN levels differed in VASP by 0.04 eV, and 47 formation energies by 0.08 (root mean squares; 3 and 6% of that gap). From each method's conduction edge, 27 two-electron levels of added O, and of N, F or Cl in an O's place, lay on average 0.60 eV higher in r²SCAN than in the RPA with G₀W₀'s edge, and 0.42 higher in HSE06 (20 and 14% of G₀W₀'s gap). DD-PBE0's and HISS's differed from the RPA's by 2 and 4% of it (root mean squares).", "lab_check": "No energy or level of this defect in an amorphous film was compared with a measurement, so those and their trends with composition are unchecked. We found no sound measured energy of a peroxide of In, Ga or Zn. In crystals, the enthalpies of making Li₂O₂, SrO₂ and BaO₂ from their metals' oxides and O₂ were compared with measured ones, at 298 K and with r²SCAN's harmonic modes. HSE06's were too high by 0.29 eV for each added O (a root mean square; 49% of their size), which misses our bar of 0.2 eV, DD-PBE0's by 49%, HISS's by 41% and r²SCAN's by 27%. HSE06's changes between metals were off by 17% of the measured changes, within our bar of 50%. HSE06's gap of amorphous InGaZnO₄ is 21% under measured ones, and DD-PBE0's and HISS's are 8 to 9% over.", "cell": {"atoms": "In12 Ga48 Zn12 O102", "side_Å": 12.91, "film's_density_g/cm³": 5.53}, "site": "cell 1, site 158, an O that was chosen at random, apart from its cell's others", "cell's_gap_eV": {"r²SCAN": 2.08, "HSE06": 3.2, "DD-PBE0": 4.34, "HISS": 4.18, "HSE06, relaxed": 3.25}, "calculated_static_permittivity_in_the_correction": 11.9, "charges": [{"charge": "0", "starting_structures": "54", "it_is": "a peroxide ion", "bonds": ["O–O at 1.468 Å"], "its_anions": [{"atom": "O", "its_metals_(and_how_many_O_each_has)": "Ga at 2.06 Å (6 O), In at 2.26 Å (6 O), Zn at 2.29 Å (5 O)", "Bader_charge_e": -0.71}, {"atom": "O", "its_metals_(and_how_many_O_each_has)": "Ga at 1.97 Å (5 O), In at 2.17 Å (6 O)", "Bader_charge_e": -0.74}], "from_the_chosen_site_Å": 3.18, "film's_change": {"furthest_move": "O by 1.11 Å", "move_over_0.5_Å": "1 O, 1 Ga and 1 Zn", "bonds_broken": "2 Ga–O and 1 Zn–O", "bonds_made": "2 Ga–O and 1 Zn–O"}, "atoms_within_3.5_Å_xyz": "O 0.62 -0.01 0.39; O -0.62 0.01 -0.39; Ga -0.12 1.52 1.56; Ga -0.39 1.70 -1.38; Zn 2.28 -0.14 -1.18; O 0.29 2.59 0.06; In -2.19 -1.48 -0.38; O 1.25 -1.63 -1.84; O 0.79 0.79 -2.54; In 1.05 -1.09 2.34; O -0.65 0.06 2.80; O -0.79 -2.87 0.20; O -1.97 1.99 1.07; Ga 0.87 -2.90 -0.60; Ga 0.06 -0.88 -3.01; O 1.86 1.03 2.37; O 1.86 -2.54 0.92; O -1.65 -1.26 -2.56; O -2.07 1.66 -2.17", "its_own_atoms'_wavenumbers_cm⁻¹": [924, 558, 391, 362, 271, 234], "formation_energy_eV": {"r²SCAN": 0.87, "HSE06": 1.14, "DD-PBE0": 1.17, "HISS": 1.22, "HSE06, relaxed": 1.13}, "to_add_for_a_free_energy_eV": {"against": "0.2 bar of O₂"}}, {"charge": "−1", "starting_structures": "15", "its_anions": [{"atom": "O", "its_metals_(and_how_many_O_each_has)": "Ga at 1.86 Å (5 O), Ga at 1.93 Å (6 O), Zn at 2.04 Å (4 O), Ga at 2.10 Å (5 O)", "Bader_charge_e": -1.33}], "atoms_with_at_least_0.1_of_the_hole's_spin": [{"atom": "O", "its_metals_(and_how_many_O_each_has)": "Ga at 1.89 Å (5 O), Zn at 1.90 Å (5 O), Ga at 1.94 Å (5 O)", "Bader_charge_e": -1.02, "spin": 0.47, "is_the_defect's_own_atom": false}, {"atom": "O", "its_metals_(and_how_many_O_each_has)": "Ga at 1.92 Å (5 O), In at 2.19 Å (5 O), In at 2.20 Å (5 O)", "Bader_charge_e": -1.12, "spin": 0.32, "from_the_first_Å": 2.43, "is_the_defect's_own_atom": false}], "from_the_chosen_site_Å": 6.35, "film's_change": {"furthest_move": "O by 1.03 Å", "move_over_0.5_Å": "3 O and 2 Zn", "bonds_broken": "2 Zn–O", "bonds_made": "1 Zn–O"}, "atoms_within_3.5_Å_xyz": "O 0.00 0.00 0.00; Ga 1.84 -0.18 -0.20; Ga -1.61 -0.39 -1.00; Zn -0.92 1.27 1.31; Ga -0.12 -1.57 1.40; O 1.64 -1.75 0.78; O -2.43 0.82 0.20; O -0.37 -0.15 2.57; O -1.64 -1.99 0.36; O 1.89 1.50 -1.08; O -0.86 0.83 -2.41; Ga 0.42 2.13 -2.19; O -0.95 -1.85 -2.33", "formation_energy_eV": {"r²SCAN": 0.39, "HSE06": 0.71, "DD-PBE0": 0.26, "HISS": 0.42, "HSE06, relaxed": 0.62}, "of_which_the_images'_correction_in_r²SCAN_eV": 0.12, "the_hole_as_it_relaxed_in_HSE06_directly,_with_that_method's_lengths_and_spins": {"its_anions": [{"atom": "O", "its_metals_(and_how_many_O_each_has)": "Ga at 1.85 Å (5 O), Ga at 1.94 Å (6 O), Zn at 2.03 Å (4 O), Ga at 2.13 Å (5 O)"}], "atoms_with_at_least_0.1_of_the_hole's_spin": [{"atom": "O", "its_metals_(and_how_many_O_each_has)": "Ga at 1.99 Å (5 O), In at 2.22 Å (5 O), In at 2.32 Å (5 O)", "spin": 0.6, "is_the_defect's_own_atom": false}, {"atom": "O", "its_metals_(and_how_many_O_each_has)": "Ga at 1.87 Å (5 O), Zn at 1.90 Å (5 O), Ga at 1.92 Å (4 O)", "spin": 0.32, "from_the_first_Å": 2.26, "is_the_defect's_own_atom": false}], "from_the_chosen_site_Å": 6.32, "from_the_other_charges'_forms_Å": {"0": 5.7, "−2": 0.1}, "film's_change": {"furthest_move": "O by 1.21 Å", "move_over_0.5_Å": "4 O and 1 Zn", "bonds_broken": "1 Zn–O"}, "formation_energy_eV": {"HSE06, relaxed": 0.58}}}, {"charge": "−2", "starting_structures": "48", "it_is": "an oxide ion", "its_anions": [{"atom": "O", "its_metals_(and_how_many_O_each_has)": "Ga at 1.91 Å (5 O), Ga at 1.92 Å (6 O), Zn at 2.04 Å (4 O), Ga at 2.08 Å (5 O)", "Bader_charge_e": -1.35}], "from_the_chosen_site_Å": 6.36, "film's_change": {"furthest_move": "O by 1.14 Å", "move_over_0.5_Å": "5 O and 1 Zn", "bonds_broken": "2 Zn–O", "bonds_made": "1 Ga–O"}, "atoms_within_3.5_Å_xyz": "O 0.00 0.00 0.00; Ga 1.88 -0.19 -0.28; Ga -1.61 -0.38 -0.99; Zn -0.92 1.29 1.29; Ga -0.13 -1.52 1.41; O 1.62 -1.73 0.80; O -2.45 0.83 0.19; O -1.65 -1.98 0.36; O -0.41 -0.12 2.59; O 1.95 1.44 -1.14; O -0.82 0.82 -2.41; Ga 0.49 2.08 -2.04; O -0.93 -1.83 -2.33", "its_own_atoms'_wavenumbers_cm⁻¹": [641, 456, 400], "highest_filled_Kohn–Sham_level,_where_it's_over_the_valence_edge_and_lies_at_the_defect,_from_the_conduction_edge_eV": {"r²SCAN": -1.37, "HSE06": -2.51, "DD-PBE0": -3.65, "HISS": -3.49, "HSE06, relaxed": -2.54}, "formation_energy_eV": {"r²SCAN": -1.03, "HSE06": -1.25, "DD-PBE0": -2.24, "HISS": -2.16, "HSE06, relaxed": -1.32}, "of_which_the_images'_correction_in_r²SCAN_eV": 0.42, "to_add_for_a_free_energy_eV": {"against": "0.2 bar of O₂"}}], "between_the_charges'_forms_in_r²SCAN_Å": {"0 and −1": 5.7, "0 and −2": 5.6, "−1 and −2": 0.0}, "levels_from_the_conduction_edge_eV": {"(0/−2)": {"r²SCAN": -0.95, "HSE06": -1.2, "DD-PBE0": -1.7, "HISS": -1.69, "HSE06, relaxed": -1.23}, "(0/−1)": {"r²SCAN": -0.48, "HSE06": -0.44, "DD-PBE0": -0.91, "HISS": -0.8, "HSE06, relaxed": -0.56}, "(−1/−2)": {"r²SCAN": -1.42, "HSE06": -1.96, "DD-PBE0": -2.5, "HISS": -2.58, "HSE06, relaxed": -1.9}}, "those_levels_over_the_valence_edge_eV": {"(0/−2)": {"r²SCAN": 1.13, "HSE06": 2.0, "DD-PBE0": 2.64, "HISS": 2.49, "HSE06, relaxed": 2.02}, "(0/−1)": {"r²SCAN": 1.6, "HSE06": 2.76, "DD-PBE0": 3.44, "HISS": 3.38, "HSE06, relaxed": 2.69}, "(−1/−2)": {"r²SCAN": 0.67, "HSE06": 1.24, "DD-PBE0": 1.84, "HISS": 1.6, "HSE06, relaxed": 1.35}}, "correlation_energy_U,_the_second_electron's_level_less_the_first's_eV": {"r²SCAN": -0.94, "HSE06": -1.52, "DD-PBE0": -1.6, "HISS": -1.78, "HSE06, relaxed": -1.34}, "stablest_of_these_charges_at_the_conduction_edge,_before_any_hop": {"r²SCAN": "−2", "HSE06": "−2", "DD-PBE0": "−2", "HISS": "−2", "HSE06, relaxed": "−2"}, "those_methods_agree_on_it": true, "notes": ["At charge −2, this is the form into which it settled while its hops were searched, 0.05 eV under the first search's lowest in r²SCAN."], "note_on_the_runs": "A run of rough relaxations has up to four, with the time of all and the steps of the longest.", "run_times": ["rough r²SCAN relaxations of a search, in our DFT code, 52 runs (174 to 175 atoms): 119 to 2,084 s each on 4 vCPUs (AMD EPYC, AMD EPYC 9755, Intel Xeon).", "relaxations with a learned potential, and not DFT, 2 runs (175 atoms): 6 to 9 s each on one shared H100.", "r²SCAN relaxation and single point, in our DFT code, 7 runs (174 to 175 atoms): 161 to 481 s each on 8 vCPUs (AMD EPYC, AMD EPYC 9755, Intel Xeon).", "single points in HSE06, DD-PBE0, HISS, with the search for lower states, in our DFT code, 5 runs (175 atoms): 46 to 125 s each on one H100.", "HSE06 relaxation and single point, in our DFT code, 7 runs (175 atoms): 23 to 90 s each on one H100.", "r²SCAN force constants by finite differences, in our DFT code, 4 runs (174 to 175 atoms): 263 to 675 s each on 8 vCPUs (AMD EPYC, AMD EPYC 9755, Intel Xeon).", "the molecule O₂ in each method, in our DFT code (2 atoms): 68 s on one H200.", "rough r²SCAN relaxations of a search, in our DFT code (174 atoms): 8 s on one H200.", "r²SCAN relaxation and single point, in our DFT code (174 atoms): 13 s on one H100.", "single points in HSE06, DD-PBE0, HISS, with the search for lower states, in our DFT code (174 atoms): 50 s on one H200.", "HSE06 relaxation and single point, in our DFT code (174 atoms): 20 s on one H200.", "single points in r²SCAN, HSE06, DD-PBE0, HISS, with the search for lower states, in our DFT code (174 atoms): 117 s on one H200.", "single points in HSE06, with the search for lower states, in our DFT code (174 atoms): 35 s on one H200."]}